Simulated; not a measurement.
{"formula": "BaIrAl3", "space_group": "Pm-3m", "property": "Bader charges", "method": {"name": "r²SCAN, with Bader's analysis of the density", "program": "our DFT code", "known_error": "In our tests on over 100 crystals, our DFT code's and VASP's mean charges of an element differed by 0.01 e in the median, and by about 0.3 e at most, in perchlorates, where our DFT code's match a calculation with all the electrons."}, "notes": ["A Bader charge is not an oxidation state: in a salt it's usually smaller, and in an alloy it also counts how the atoms share the space.", "Our own script averages the atoms' charges, and gives any maximum of the density on a bond between two like atoms of a non-metal or metalloid to those atoms.", "Electrons between the atoms, as in an electride, count as an atom's unless the density has a maximum there.", "The values leave out spin–orbit coupling."], "caution": "The crystal's structure or ground state is in some doubt; see the notes after the results.", "structure": {"cell": {"a": 4.834}, "sites": [["Ba", "1a", 0, 0, 0], ["Ir", "1b", 0.5, 0.5, 0.5], ["Al", "3c", 0, 0.5, 0.5]], "relaxed_in": "r²SCAN", "starting_structure": "a calculated one from the Alexandria database"}, "values": {"mean_charges_e": {"Ba": 0.88, "Ir": -4.91, "Al": 1.34}, "mean_basin_volumes_Å3": {"Ba": 27.9, "Ir": 45.5, "Al": 13.2}}, "ground_state": {"method": "r²SCAN", "program": "our DFT code", "energy_above_hull_meV_per_atom": 100, "magnetic_order": "none"}, "notes_on_the_results": {"notes": ["The remaining notes are on the crystal's structure and ground state.", "Another structure of this formula, one from OQMD in space group Imma, lies 94 meV per atom below the crystal."]}, "run_times": {"this_property": ["Our DFT code, r²SCAN single point with Bader charges (5 atoms, 864 k-points): 9 s on 4 vCPUs (Intel Xeon)."]}}